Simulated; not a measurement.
{"material": "amorphous SiO₂/largely crystalline HfO₂ with an oxide layer of 75% Sr and 25% Li", "family": "dipole layers between amorphous silica and largely crystalline hafnia", "design": {"dopant": "Sr", "codopant": "Li", "share": 25}, "added_cations_1e14_per_cm2": {"Li": 1.81, "Sr": 5.44}, "method": "Learned potentials made this structure. NEP89 quenched the two films, and PET-MAD relaxed them, and then, with every mass set to 25 u, melted the middle of the stack at 5000 K, held it at 3200 K for 4.5 ps, cooled it to 1400 K in 9 ps and then to 100 K, and relaxed it. r²SCAN at 500 eV (PAW, Γ point, dipole correction) then relaxed it for up to 12 steps, towards 0.12 eV/Å. Atoms tagged 0 stayed where the potentials put them, and those tagged 2 moved as one body. The undoped stacks' and crystalline oxides' values were calculated beforehand in the DFT code, with the same PAW files. A threshold shift is the vacuum step of a blank, which is the same stack with a layer of HfO₂, less this stack's.", "check_against_measurements": "This method missed its check: for six elements, differences between mean shifts were 0.32 V off, where 0.25 was allowed and predicting no change gives 0.44. That supports a large change's direction, and not its size. The other quantities are unchecked. No measured shift was compared for Li. Measured with Sr alone, in other stacks: the most negative of five caps of unknown dose (Kirsch et al., Applied Physics Letters, 2008), whose shifts were 0.25 to 0.6 V in size (Sivasubramani et al., VLSI Symposium 2007).", "limits": "There is no silicon channel, gate metal or fixed charge, and the layer was put at the interface by hand. The potentials have no explicit long-range electrostatics. PET-MAD's energies favour large dipoles more than r²SCAN's do, so it probably exaggerates differences between layers. The slab's free faces can set its gap. The melt's height is fixed by an assumed volume for each oxide, which the added thickness mostly repeats.", "note": "This is one small glass. Its step scatters from glass to glass by 0.6 to 1.2 V, depending on the layer, so only the mean of many is a prediction. A state's shares are as the DFT code divides it among the atoms, and another division would give other shares.", "zero_of_the_shifts": "The blank only adds HfO₂ to HfO₂, which should shift nothing, yet its vacuum step lies 0.26 ± 0.05 V from that of the stack with no layer, for an unknown cause. So the zero of these shifts is unsure by about that much, and those from the blank were mostly more negative than the measured ones.", "threshold_shift_of_all_cells_V": {"mean": -1.219, "standard_error": 0.075, "cells": 128, "mean_from_the_stack_with_no_layer": -0.954}, "r2SCAN": {"vacuum_step_hafnia_less_silica_eV": -1.636, "slab_gap_eV": 3.469, "highest_filled_state_shares": {"O": 0.95, "Si": 0.02, "Hf": 0.01, "Sr": 0.02, "Li": 0.0}, "lowest_empty_state_shares": {"O": 0.39, "Si": 0.0, "Hf": 0.61, "Sr": 0.0, "Li": 0.0}, "threshold_shift_V": 0.048, "largest_force_left_eV_per_angstrom": 0.093, "dopants": {"Li": {"effective_coordination_number": 2.84, "oxygen_bond_angstrom": 1.862, "share_of_its_oxygens_on_Si": 1.0, "share_of_its_oxygens_on_Hf": 0.17}, "Sr": {"effective_coordination_number": 5.22, "oxygen_bond_angstrom": 2.535, "share_of_its_oxygens_on_Si": 0.83, "share_of_its_oxygens_on_Hf": 0.35}}, "Si_O_Si_bridges": 39, "oxygens_on_one_Si": 18, "O_O_bonds": 0}, "structure_from_the_learned_potentials": {"cell_angstrom": [10.5, 10.5, 29.0], "elements": "O Si O O Si O O O O O O O Si Si O O Si Si O O Si O O O O O O Si Si O Si Si O Si Si Si O Si O O O Si Si O O O O O Si Si O O Si Si O O O O O O Si O O O O Si O O O O Si O O O O Hf O O Hf O O O O O O O Hf O O O O O O Hf O O O O Hf O O O Hf Hf O O Hf Hf O O O O O O O O Hf O Hf O Hf Hf O Hf O Hf O Hf O Hf Hf O Hf O O Hf O Hf Hf O O Hf O Hf Sr Sr O O O O O Sr Sr Sr O O Sr Li Li", "tags": "111010100010011100000100100111111011000101011111000100100001010010110010122222112211112221212122112212111122211111121222122221212111212122211211111111111111111", "positions_angstrom": [[1.179, 3.075, 12.115], [2.03, 7.567, 11.925], [10.365, 1.493, 10.434], [10.174, 3.996, 5.38], [1.523, 5.027, 15.947], [6.128, 1.006, 5.858], [5.103, 2.053, 9.82], [4.032, 7.667, 8.482], [0.287, 7.834, 7.696], [8.171, 8.088, 8.046], [4.678, 0.128, 12.932], [9.475, 1.37, 5.772], [5.433, 10.312, 6.753], [3.772, 3.273, 9.551], [8.469, 2.234, 12.28], [9.177, 10.203, 11.931], [9.619, 8.668, 8.446], [2.504, 10.096, 7.014], [2.319, 4.42, 5.759], [2.261, 8.677, 6.212], [0.765, 8.012, 6.152], [6.954, 6.957, 10.156], [1.303, 0.606, 6.641], [10.314, 9.224, 5.541], [8.459, 7.684, 12.186], [5.412, 8.695, 6.435], [7.575, 3.194, 5.682], [6.369, 3.17, 15.513], [4.546, 9.277, 12.124], [6.293, 2.385, 17.034], [6.921, 7.126, 11.802], [8.975, 1.18, 11.211], [10.414, 4.039, 9.895], [4.936, 7.294, 7.178], [3.979, 9.415, 16.107], [0.846, 2.809, 10.565], [6.409, 2.52, 7.985], [6.594, 1.3, 9.046], [6.242, 6.45, 7.625], [2.253, 2.598, 9.706], [8.523, 5.543, 8.604], [9.602, 8.673, 11.6], [10.264, 0.127, 6.425], [7.776, 1.059, 10.051], [2.145, 6.124, 12.513], [0.546, 8.307, 12.313], [6.563, 5.801, 12.612], [6.666, 6.194, 17.745], [9.132, 2.937, 6.089], [0.816, 5.0, 6.013], [6.099, 10.469, 8.235], [2.202, 7.816, 10.333], [6.217, 2.586, 6.359], [9.75, 4.507, 8.478], [4.063, 4.173, 10.839], [9.269, 3.171, 7.693], [0.504, 5.069, 7.611], [4.152, 6.164, 6.301], [0.719, 6.55, 5.448], [4.275, 9.414, 10.518], [3.755, 4.588, 6.532], [2.694, 9.777, 15.278], [2.544, 9.824, 8.606], [3.454, 4.271, 8.095], [9.813, 8.523, 10.02], [7.463, 6.754, 8.617], [5.52, 4.534, 15.948], [1.757, 4.996, 17.626], [3.888, 0.28, 6.612], [4.923, 3.544, 6.033], [3.277, 8.681, 9.484], [9.679, 10.195, 7.888], [10.489, 0.79, 15.728], [2.71, 2.475, 21.6], [10.484, 2.466, 21.794], [4.114, 7.716, 22.09], [2.742, 0.718, 23.551], [7.993, 0.718, 23.551], [10.464, 4.088, 18.277], [5.877, 8.318, 12.258], [10.478, 5.963, 21.799], [7.988, 4.217, 23.565], [1.326, 4.252, 19.867], [6.662, 4.152, 19.315], [4.082, 5.973, 18.011], [1.421, 7.488, 19.198], [9.36, 4.213, 22.09], [2.738, 4.215, 23.56], [0.303, 0.712, 23.609], [0.935, 9.793, 18.355], [2.701, 5.961, 21.602], [6.616, 7.695, 19.76], [7.951, 5.961, 21.604], [7.82, 5.997, 19.471], [7.96, 2.477, 21.604], [10.484, 9.461, 21.791], [5.571, 2.453, 14.307], [3.889, 7.751, 19.877], [1.451, 2.466, 23.182], [7.99, 7.714, 23.555], [8.9, 9.654, 17.952], [5.549, 7.721, 23.62], [5.296, 7.666, 18.182], [10.192, 0.786, 17.601], [3.558, 0.686, 19.803], [9.123, 4.161, 19.98], [4.114, 4.217, 22.089], [6.702, 2.469, 23.187], [5.23, 9.466, 21.798], [9.418, 5.923, 18.206], [3.962, 2.577, 17.968], [10.454, 4.463, 16.086], [9.076, 7.827, 19.913], [3.928, 4.22, 19.919], [6.196, 9.511, 18.058], [0.299, 7.714, 23.614], [5.194, 4.285, 17.944], [5.554, 0.717, 23.612], [9.366, 7.712, 22.087], [5.546, 4.217, 23.618], [7.644, 9.579, 19.509], [4.119, 0.719, 22.086], [2.738, 7.714, 23.557], [6.698, 5.966, 23.19], [5.235, 2.47, 21.797], [7.891, 2.47, 19.516], [5.227, 5.969, 21.803], [2.536, 9.299, 19.456], [2.708, 9.465, 21.601], [2.583, 5.842, 19.406], [10.173, 7.996, 18.154], [6.492, 0.996, 19.492], [1.45, 9.462, 23.182], [3.69, 9.489, 17.79], [7.96, 9.464, 21.602], [2.622, 2.613, 19.504], [0.296, 4.213, 23.616], [9.37, 0.714, 22.084], [6.7, 9.466, 23.184], [4.935, 0.258, 15.992], [1.078, 2.165, 18.322], [1.446, 5.961, 23.186], [9.052, 0.756, 19.98], [5.151, 0.833, 17.964], [9.995, 2.764, 14.184], [6.198, 3.431, 11.972], [4.766, 8.0, 16.051], [7.861, 3.568, 15.114], [1.8, 6.527, 15.456], [9.073, 2.546, 17.883], [3.225, 8.422, 12.699], [8.287, 5.873, 15.815], [0.72, 8.698, 14.8], [3.198, 1.679, 14.427], [9.766, 7.727, 16.304], [2.408, 3.946, 15.136], [3.95, 6.174, 14.352], [5.859, 0.571, 14.244], [2.447, 4.499, 11.827]]}, "structure_after_r2SCAN": {"cell_angstrom": [10.5, 10.5, 29.0], "elements": "O Si O O Si O O O O O O O Si Si O O Si Si O O Si O O O O O O Si Si O Si Si O Si Si Si O Si O O O Si Si O O O O O Si Si O O Si Si O O O O O O Si O O O O Si O O O O Si O O O O Hf O O Hf O O O O O O O Hf O O O O O O Hf O O O O Hf O O O Hf Hf O O Hf Hf O O O O O O O O Hf O Hf O Hf Hf O Hf O Hf O Hf O Hf Hf O Hf O O Hf O Hf Hf O O Hf O Hf Sr Sr O O O O O Sr Sr Sr O O Sr Li Li", "tags": "111010100010011100000100100111111011000101011111000100100001010010110010122222112211112221212122112212111122211111121222122221212111212122211211111111111111111", "positions_angstrom": [[1.314, 3.189, 12.039], [2.028, 7.746, 11.896], [10.44, 1.515, 10.449], [10.174, 3.996, 5.38], [1.489, 5.738, 15.491], [6.128, 1.006, 5.858], [5.106, 2.05, 9.796], [4.032, 7.667, 8.482], [0.287, 7.834, 7.696], [8.171, 8.088, 8.046], [4.817, 0.363, 12.722], [9.475, 1.37, 5.772], [5.433, 10.312, 6.753], [3.809, 3.262, 9.516], [8.498, 2.382, 12.153], [9.207, 10.296, 11.938], [9.619, 8.668, 8.446], [2.504, 10.096, 7.014], [2.319, 4.42, 5.759], [2.261, 8.677, 6.212], [0.765, 8.012, 6.152], [6.942, 6.988, 10.151], [1.303, 0.606, 6.641], [10.314, 9.224, 5.541], [8.403, 7.816, 12.197], [5.412, 8.695, 6.435], [7.575, 3.194, 5.682], [6.382, 3.762, 15.177], [4.554, 9.476, 12.029], [6.292, 3.062, 16.749], [6.881, 7.259, 11.776], [9.006, 1.254, 11.168], [10.423, 4.047, 9.892], [4.936, 7.294, 7.178], [3.906, 10.177, 15.617], [0.91, 2.839, 10.52], [6.409, 2.52, 7.985], [6.594, 1.3, 9.046], [6.242, 6.45, 7.625], [2.293, 2.585, 9.66], [8.523, 5.543, 8.604], [9.576, 8.754, 11.586], [10.264, 0.127, 6.425], [7.824, 1.071, 10.002], [2.295, 6.295, 12.382], [0.508, 8.364, 12.275], [6.58, 5.961, 12.633], [6.566, 6.93, 17.215], [9.132, 2.937, 6.089], [0.816, 5.0, 6.013], [6.099, 10.469, 8.235], [2.168, 7.93, 10.299], [6.217, 2.586, 6.359], [9.75, 4.507, 8.478], [4.104, 4.195, 10.782], [9.269, 3.171, 7.693], [0.504, 5.069, 7.611], [4.152, 6.164, 6.301], [0.719, 6.55, 5.448], [4.34, 9.472, 10.418], [3.755, 4.588, 6.532], [2.647, 10.613, 14.783], [2.544, 9.824, 8.606], [3.454, 4.271, 8.095], [9.77, 8.556, 10.021], [7.463, 6.754, 8.617], [5.489, 5.115, 15.519], [1.692, 5.674, 17.173], [3.888, 0.28, 6.612], [4.923, 3.544, 6.033], [3.298, 8.707, 9.462], [9.679, 10.195, 7.888], [10.337, 1.413, 15.339], [2.574, 3.231, 21.071], [10.348, 3.222, 21.266], [3.978, 8.472, 21.561], [2.606, 1.474, 23.022], [7.857, 1.474, 23.022], [10.352, 4.824, 17.784], [5.792, 8.393, 12.234], [10.342, 6.719, 21.27], [7.852, 4.973, 23.037], [1.2, 5.005, 19.391], [6.528, 4.924, 18.874], [3.978, 6.711, 17.474], [1.308, 8.22, 18.658], [9.224, 4.969, 21.561], [2.602, 4.971, 23.032], [0.167, 1.468, 23.081], [0.801, 10.512, 17.872], [2.565, 6.717, 21.074], [6.496, 8.414, 19.255], [7.815, 6.717, 21.076], [7.71, 6.735, 18.94], [7.824, 3.233, 21.076], [10.348, 10.217, 21.262], [5.633, 2.962, 13.988], [3.765, 8.48, 19.366], [1.315, 3.222, 22.653], [7.854, 8.47, 23.026], [8.754, 10.356, 17.449], [5.413, 8.477, 23.091], [5.186, 8.395, 17.669], [10.038, 1.502, 17.208], [3.444, 1.428, 19.281], [8.992, 4.891, 19.456], [3.978, 4.973, 21.561], [6.566, 3.225, 22.658], [5.094, 10.222, 21.269], [9.312, 6.657, 17.69], [3.864, 3.324, 17.485], [10.412, 5.193, 15.608], [8.958, 8.559, 19.404], [3.811, 4.986, 19.405], [6.054, 10.249, 17.608], [0.163, 8.47, 23.086], [5.077, 5.021, 17.498], [5.418, 1.473, 23.084], [9.23, 8.468, 21.558], [5.41, 4.973, 23.09], [7.513, 10.303, 19.007], [3.983, 1.475, 21.557], [2.602, 8.47, 23.028], [6.562, 6.722, 22.661], [5.099, 3.226, 21.268], [7.725, 3.217, 18.956], [5.091, 6.725, 21.275], [2.407, 10.017, 18.935], [2.572, 10.22, 21.073], [2.469, 6.592, 18.887], [10.047, 8.712, 17.635], [6.371, 1.693, 19.094], [1.314, 10.218, 22.653], [3.547, 10.179, 17.288], [7.824, 10.22, 21.074], [2.492, 3.378, 18.98], [0.16, 4.969, 23.087], [9.234, 1.469, 21.556], [6.564, 10.222, 22.655], [4.87, 1.005, 15.614], [0.949, 2.893, 17.853], [1.31, 6.717, 22.657], [8.954, 1.52, 19.428], [5.005, 1.548, 17.58], [9.978, 3.348, 13.912], [6.328, 3.691, 11.766], [4.707, 8.768, 15.56], [7.866, 4.165, 14.785], [1.778, 7.246, 15.044], [8.969, 3.298, 17.376], [3.16, 8.736, 12.605], [8.233, 6.568, 15.199], [0.641, 9.58, 14.426], [3.194, 2.386, 13.865], [9.663, 8.449, 15.787], [2.413, 4.62, 14.782], [4.044, 6.679, 14.129], [5.91, 1.076, 13.99], [2.504, 4.725, 11.62]]}, "run_times": ["melt and quench of 2 cells with the learned potential PET-MAD, 64 runs (159 atoms): 2,457 to 6,247 s each on 4 vCPUs (AMD EPYC, Intel Xeon).", "r²SCAN relaxation, 128 runs (159 atoms): 148 to 805 s each on 16 vCPUs (AMD EPYC, Intel Xeon).", "HSE06 single point, 4 runs (159 atoms): 485 to 818 s each on 16 vCPUs (AMD EPYC, Intel Xeon)."]}